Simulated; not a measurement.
{"series": "Wet etching by H₃PO₄, with 3 further water molecules: MCl₂(H₂O)–NHM(OH)₂(H₂O)", "what_changes": "the element M", "about": "These values are gathered from the members' own records, and the series may have further members that aren't given here. A pair of members is compared in the methods that have both. The methods disagree on it if two put it in opposite orders, each by more than any stated margin, and it's otherwise too close to tell if one is within that margin. Signs are counted likewise. A percentage is null where the mean size is within the margin. Agreement between methods doesn't show that they're right.", "quantities": [{"quantity": "the free-energy barrier at 25 °C, in kJ/mol, as the largest rise from the separate reactants, their complex or an intermediate", "methods_and_checks": ["Each cluster is a free molecule, whose name gives the bond that breaks after a dash, or as atoms 1 and 2 of its SMILES, and one step's rate isn't a film's etch rate. The functionals' values are def2-TZVPD single points by PySCF 2.15.1, in SMD water unless another continuum is named, on B3LYP-D4's structures, which a learned potential proposed, and with B3LYP-D4's vibrations. Any CCSD(T) is Psi4 1.11's DLPNO, with MP2's correction to the basis limit and ωB97M-V's solvation. The separate reactants are the cluster alone, and the etchant with its waters, each at 1 mol/L but for water, which is pure. Every method's barrier is along the path whose top is the lowest found by ωB97M-V, though it may start from a minimum beside that path, and every method's highest free energy is on that same path, which needn't be the lowest by the other methods. These calculations missed their check against measurements. ωB97M-V's barriers are 13 kJ/mol (17%) off on average for molecules in water, and order 49 of 53 clearly different pairs rightly, but its differences are about as far off as the measured ones are large. Against films' etch rates it's 27 kJ/mol (30%) off for Si, Ge and their compounds, and 44 (54%) too low for metals' oxides. It orders only 24 of 35 clear pairs of films rightly, and wrongly makes nitride faster than silica in dilute HF, and Ge slower than Si in H₂O₂.", "A metal starts with at most four neighbours here, fewer than it has in many solids, and so may react far more easily than its film. Its levels include its uptake of water, which is taken to be fast, so they aren't like for like with a nonmetal's. It can take up only the case's own few waters, which it shares with any second metal, so it may still have too few."], "members": [{"member": "AlCl₂(H₂O)–NHAl(OH)₂(H₂O)", "note": "Binding first. The cluster's form has NH₂(Al)(Al) and OH(Al) in place of the named form's NH(Al)(Al) and OH₂(Al), since none was found that is clearly lower by ωB97M-V.", "ωB97M-V": 59.0, "PBE0-D3(BJ)": 56.3, "r²SCAN-D4": 52.2, "LC-ωPBE-D3(BJ)": 59.9, "ωB97M-V in C-PCM": 65.6}, {"member": "GaCl₂(H₂O)–NHGa(OH)₂(H₂O)", "note": "Binding first. The cluster's form has NH₂(Ga)(Ga) and OH(Ga) in place of the named form's NH(Ga)(Ga) and OH₂(Ga), since none was found that is clearly lower by ωB97M-V.", "ωB97M-V": 58.7, "PBE0-D3(BJ)": 63.5, "r²SCAN-D4": 59.3, "LC-ωPBE-D3(BJ)": 65.4, "ωB97M-V in C-PCM": 49.6}, {"member": "InCl₂(H₂O)–NHIn(OH)₂(H₂O)", "note": "Binding first. The cluster's form has NH₂(In)(In) and OH(In) in place of the named form's NH(In)(In) and OH₂(In), since none was found that is clearly lower by ωB97M-V.", "ωB97M-V": 71.9, "PBE0-D3(BJ)": 68.2, "r²SCAN-D4": 68.9, "LC-ωPBE-D3(BJ)": 72.3, "ωB97M-V in C-PCM": 67.2}, {"member": "ScCl₂(H₂O)–NHSc(OH)₂(H₂O)", "note": "Binding first. The cluster's form has NH₂(Sc)(Sc) and OH(Sc) in place of the named form's NH(Sc)(Sc) and OH₂(Sc), since none was found that is clearly lower by ωB97M-V. Its record lists a doubt.", "ωB97M-V": 72.7, "PBE0-D3(BJ)": 73.3, "r²SCAN-D4": 67.6, "LC-ωPBE-D3(BJ)": 78.3, "ωB97M-V in C-PCM": 75.3}], "agreement": {"margin": 4.0, "all methods": {"on_each_member's_sign": {"agree": 4, "disagree": 0}, "on_each_pair's_order": {"agree": 3, "disagree": 1, "too_close_to_tell": 2}}, "PBE0-D3(BJ) against ωB97M-V": {"on_each_member's_sign": {"agree": 4, "disagree": 0}, "on_each_pair's_order": {"agree": 4, "disagree": 0, "too_close_to_tell": 2}, "mean_difference": -0.25, "mean_absolute_difference_as_percent_of_the_mean_size": 4.5, "mean_absolute_difference_in_changes_between_members_as_percent_of_their_mean_size": 52.5}, "r²SCAN-D4 against ωB97M-V": {"on_each_member's_sign": {"agree": 4, "disagree": 0}, "on_each_pair's_order": {"agree": 4, "disagree": 0, "too_close_to_tell": 2}, "mean_difference": -3.58, "mean_absolute_difference_as_percent_of_the_mean_size": 5.9, "mean_absolute_difference_in_changes_between_members_as_percent_of_their_mean_size": 44.3}, "LC-ωPBE-D3(BJ) against ωB97M-V": {"on_each_member's_sign": {"agree": 4, "disagree": 0}, "on_each_pair's_order": {"agree": 4, "disagree": 0, "too_close_to_tell": 2}, "mean_difference": 3.4, "mean_absolute_difference_as_percent_of_the_mean_size": 5.2, "mean_absolute_difference_in_changes_between_members_as_percent_of_their_mean_size": 43.0}, "ωB97M-V in C-PCM against ωB97M-V": {"on_each_member's_sign": {"agree": 4, "disagree": 0}, "on_each_pair's_order": {"agree": 3, "disagree": 0, "too_close_to_tell": 3}, "mean_difference": -1.15, "mean_absolute_difference_as_percent_of_the_mean_size": 8.8, "mean_absolute_difference_in_changes_between_members_as_percent_of_their_mean_size": 99.1}}}, {"quantity": "the path's highest free energy above the separate reactants at 25 °C, in kJ/mol", "methods_and_checks": ["Each cluster is a free molecule, whose name gives the bond that breaks after a dash, or as atoms 1 and 2 of its SMILES, and one step's rate isn't a film's etch rate. The functionals' values are def2-TZVPD single points by PySCF 2.15.1, in SMD water unless another continuum is named, on B3LYP-D4's structures, which a learned potential proposed, and with B3LYP-D4's vibrations. Any CCSD(T) is Psi4 1.11's DLPNO, with MP2's correction to the basis limit and ωB97M-V's solvation. The separate reactants are the cluster alone, and the etchant with its waters, each at 1 mol/L but for water, which is pure. Every method's barrier is along the path whose top is the lowest found by ωB97M-V, though it may start from a minimum beside that path, and every method's highest free energy is on that same path, which needn't be the lowest by the other methods. These calculations missed their check against measurements. ωB97M-V's barriers are 13 kJ/mol (17%) off on average for molecules in water, and order 49 of 53 clearly different pairs rightly, but its differences are about as far off as the measured ones are large. Against films' etch rates it's 27 kJ/mol (30%) off for Si, Ge and their compounds, and 44 (54%) too low for metals' oxides. It orders only 24 of 35 clear pairs of films rightly, and wrongly makes nitride faster than silica in dilute HF, and Ge slower than Si in H₂O₂.", "A metal starts with at most four neighbours here, fewer than it has in many solids, and so may react far more easily than its film. Its levels include its uptake of water, which is taken to be fast, so they aren't like for like with a nonmetal's. It can take up only the case's own few waters, which it shares with any second metal, so it may still have too few."], "members": [{"member": "AlCl₂(H₂O)–NHAl(OH)₂(H₂O)", "ωB97M-V": 8.7, "PBE0-D3(BJ)": 12.5, "r²SCAN-D4": 1.8, "LC-ωPBE-D3(BJ)": 10.9, "ωB97M-V in C-PCM": 3.9}, {"member": "GaCl₂(H₂O)–NHGa(OH)₂(H₂O)", "ωB97M-V": 37.6, "PBE0-D3(BJ)": 34.8, "r²SCAN-D4": 30.0, "LC-ωPBE-D3(BJ)": 42.6, "ωB97M-V in C-PCM": 34.8}, {"member": "InCl₂(H₂O)–NHIn(OH)₂(H₂O)", "ωB97M-V": -10.7, "PBE0-D3(BJ)": 3.6, "r²SCAN-D4": -21.0, "LC-ωPBE-D3(BJ)": -0.2, "ωB97M-V in C-PCM": -30.8}, {"member": "ScCl₂(H₂O)–NHSc(OH)₂(H₂O)", "ωB97M-V": -96.7, "PBE0-D3(BJ)": -76.2, "r²SCAN-D4": -92.4, "LC-ωPBE-D3(BJ)": -87.8, "ωB97M-V in C-PCM": -112.7}], "agreement": {"margin": 4.0, "all methods": {"on_each_member's_sign": {"agree": 2, "disagree": 0, "too_close_to_tell": 2}, "on_each_pair's_order": {"agree": 6, "disagree": 0}}, "PBE0-D3(BJ) against ωB97M-V": {"on_each_member's_sign": {"agree": 3, "disagree": 0, "too_close_to_tell": 1}, "on_each_pair's_order": {"agree": 6, "disagree": 0}, "mean_difference": 8.95, "mean_absolute_difference_as_percent_of_the_mean_size": 26.9, "mean_absolute_difference_in_changes_between_members_as_percent_of_their_mean_size": 19.0}, "r²SCAN-D4 against ωB97M-V": {"on_each_member's_sign": {"agree": 3, "disagree": 0, "too_close_to_tell": 1}, "on_each_pair's_order": {"agree": 6, "disagree": 0}, "mean_difference": -5.13, "mean_absolute_difference_as_percent_of_the_mean_size": 18.9, "mean_absolute_difference_in_changes_between_members_as_percent_of_their_mean_size": 10.5}, "LC-ωPBE-D3(BJ) against ωB97M-V": {"on_each_member's_sign": {"agree": 3, "disagree": 0, "too_close_to_tell": 1}, "on_each_pair's_order": {"agree": 6, "disagree": 0}, "mean_difference": 6.65, "mean_absolute_difference_as_percent_of_the_mean_size": 17.3, "mean_absolute_difference_in_changes_between_members_as_percent_of_their_mean_size": 6.8}, "ωB97M-V in C-PCM against ωB97M-V": {"on_each_member's_sign": {"agree": 3, "disagree": 0, "too_close_to_tell": 1}, "on_each_pair's_order": {"agree": 6, "disagree": 0}, "mean_difference": -10.9, "mean_absolute_difference_as_percent_of_the_mean_size": 28.4, "mean_absolute_difference_in_changes_between_members_as_percent_of_their_mean_size": 14.9}}}, {"quantity": "the free energy of the whole reaction with the neutral reagent, between separate molecules with no explicit water at 25 °C, in kJ/mol", "methods_and_checks": ["Each cluster is a free molecule, whose name gives the bond that breaks after a dash, or as atoms 1 and 2 of its SMILES, and one step's rate isn't a film's etch rate. The functionals' values are def2-TZVPD single points by PySCF 2.15.1, in SMD water unless another continuum is named, on B3LYP-D4's structures, which a learned potential proposed, and with B3LYP-D4's vibrations. Any CCSD(T) is Psi4 1.11's DLPNO, with MP2's correction to the basis limit and ωB97M-V's solvation. The separate reactants are the cluster alone, and the etchant with its waters, each at 1 mol/L but for water, which is pure.", "Against eight measured equilibria, ωB97M-V's net reactions are 28 kJ/mol (109%) too favourable for the four in which HF replaces a borate's OH, and 6 (47%) off on average for the rest."], "members": [{"member": "AlCl₂(H₂O)–NHAl(OH)₂(H₂O)", "note": "The form of [OH][Al]([OH])(<-[OH2])[NH][Al](<-[OH2])([Cl])[Cl] that is used has NH₂(Al)(Al) and OH(Al) in place of the named form's NH(Al)(Al) and OH₂(Al), since none was found that is clearly lower by ωB97M-V. The form of [NH2][Al]([OH])([OH])<-[OH2] that is used has NH₃(Al) and OH(Al) in place of the named form's NH₂(Al) and OH₂(Al), since none was found that is clearly lower by ωB97M-V.", "ωB97M-V": -57.4, "PBE0-D3(BJ)": -53.9, "r²SCAN-D4": -57.5, "LC-ωPBE-D3(BJ)": -56.6, "CCSD(T)": -61.6, "ωB97M-V in C-PCM": -55.8}, {"member": "GaCl₂(H₂O)–NHGa(OH)₂(H₂O)", "note": "The form of [OH][Ga]([OH])(<-[OH2])[NH][Ga](<-[OH2])([Cl])[Cl] that is used has NH₂(Ga)(Ga) and OH(Ga) in place of the named form's NH(Ga)(Ga) and OH₂(Ga), since none was found that is clearly lower by ωB97M-V. The form of [NH2][Ga]([OH])([OH])<-[OH2] that is used has NH₃(Ga) and OH(Ga) in place of the named form's NH₂(Ga) and OH₂(Ga), since none was found that is clearly lower by ωB97M-V.", "ωB97M-V": -31.1, "PBE0-D3(BJ)": -27.1, "r²SCAN-D4": -30.3, "LC-ωPBE-D3(BJ)": -29.7, "CCSD(T)": -31.5, "ωB97M-V in C-PCM": -30.4}, {"member": "InCl₂(H₂O)–NHIn(OH)₂(H₂O)", "note": "The form of [OH][In]([OH])(<-[OH2])[NH][In](<-[OH2])([Cl])[Cl] that is used has NH₂(In)(In) and OH(In) in place of the named form's NH(In)(In) and OH₂(In), since none was found that is clearly lower by ωB97M-V. The form of [NH2][In]([OH])([OH])<-[OH2] that is used has NH₃(In) and OH(In) in place of the named form's NH₂(In) and OH₂(In), since none was found that is clearly lower by ωB97M-V.", "ωB97M-V": -29.7, "PBE0-D3(BJ)": -25.3, "r²SCAN-D4": -28.2, "LC-ωPBE-D3(BJ)": -29.2, "CCSD(T)": -31.0, "ωB97M-V in C-PCM": -28.6}, {"member": "ScCl₂(H₂O)–NHSc(OH)₂(H₂O)", "note": "The form of [OH][Sc]([OH])(<-[OH2])[NH][Sc](<-[OH2])([Cl])[Cl] that is used has NH₂(Sc)(Sc) and OH(Sc) in place of the named form's NH(Sc)(Sc) and OH₂(Sc), since none was found that is clearly lower by ωB97M-V. The form of [NH2][Sc]([OH])([OH])<-[OH2] that is used has NH₃(Sc) and OH(Sc) in place of the named form's NH₂(Sc) and OH₂(Sc), since none was found that is clearly lower by ωB97M-V.", "ωB97M-V": -75.1, "PBE0-D3(BJ)": -72.2, "r²SCAN-D4": -75.3, "LC-ωPBE-D3(BJ)": -74.7, "CCSD(T)": -76.6, "ωB97M-V in C-PCM": -72.0}], "agreement": {"margin": 4.0, "all methods": {"on_each_member's_sign": {"agree": 4, "disagree": 0}, "on_each_pair's_order": {"agree": 5, "disagree": 0, "too_close_to_tell": 1}}, "PBE0-D3(BJ) against ωB97M-V": {"on_each_member's_sign": {"agree": 4, "disagree": 0}, "on_each_pair's_order": {"agree": 5, "disagree": 0, "too_close_to_tell": 1}, "mean_difference": 3.7, "mean_absolute_difference_as_percent_of_the_mean_size": 7.7, "mean_absolute_difference_in_changes_between_members_as_percent_of_their_mean_size": 3.1}, "r²SCAN-D4 against ωB97M-V": {"on_each_member's_sign": {"agree": 4, "disagree": 0}, "on_each_pair's_order": {"agree": 5, "disagree": 0, "too_close_to_tell": 1}, "mean_difference": 0.5, "mean_absolute_difference_as_percent_of_the_mean_size": 1.3, "mean_absolute_difference_in_changes_between_members_as_percent_of_their_mean_size": 3.7}, "LC-ωPBE-D3(BJ) against ωB97M-V": {"on_each_member's_sign": {"agree": 4, "disagree": 0}, "on_each_pair's_order": {"agree": 5, "disagree": 0, "too_close_to_tell": 1}, "mean_difference": 0.775, "mean_absolute_difference_as_percent_of_the_mean_size": 1.6, "mean_absolute_difference_in_changes_between_members_as_percent_of_their_mean_size": 2.0}, "CCSD(T) against ωB97M-V": {"on_each_member's_sign": {"agree": 4, "disagree": 0}, "on_each_pair's_order": {"agree": 5, "disagree": 0, "too_close_to_tell": 1}, "mean_difference": -1.85, "mean_absolute_difference_as_percent_of_the_mean_size": 3.8, "mean_absolute_difference_in_changes_between_members_as_percent_of_their_mean_size": 7.1}, "ωB97M-V in C-PCM against ωB97M-V": {"on_each_member's_sign": {"agree": 4, "disagree": 0}, "on_each_pair's_order": {"agree": 5, "disagree": 0, "too_close_to_tell": 1}, "mean_difference": 1.62, "mean_absolute_difference_as_percent_of_the_mean_size": 3.4, "mean_absolute_difference_in_changes_between_members_as_percent_of_their_mean_size": 4.7}}}]}